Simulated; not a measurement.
{"formula": "CuAl3As2Se2", "space_group": "P-4m2", "property": "point defect", "of": {"defect": "interstitial H"}, "method": {"name": "HSE06 supercell at one k-point, with the atoms held where r²SCAN left them after a search in PBEsol, and corrected for its size", "program": "VASP 6.6.1, with our DFT code for the band gap and the permittivities, and pydefect 0.10.1 for the correction", "known_error": "Hydrogen's levels were 0.09 eV from measured ones on average in eight semiconductors."}, "notes": ["Charges from +1 to −1 were calculated, in a supercell of 64 atoms whose images lie 11.2 Å apart. There, at one mean-value k-point, away from Γ, VASP relaxed twelve defect structures with PBEsol, and then, with r²SCAN, the best at each charge that the defect held. A relaxation stops, often at its first step in the second functional, once it is predicted to gain under 4 meV more in the first or 8 meV in the second, and that gain is counted. One that runs out of steps may have up to 50 meV left. The size correction (after Kumagai and Oba) uses a static permittivity of 9.4 to 9.7 by axis.", "Only its likeliest places were calculated, so a lower one may have been missed. Only the nearest neighbours are listed, so longer bonds may be left out.", "The remaining notes are on the crystal's structure and ground state.", "r²SCAN puts Cu's and Ag's filled d levels too high, so such a compound's gap is typically 0.6 to 1.1 eV too narrow, and can close."], "values": {"host_band_gap_eV": 2.03, "stable_charges": [1, -1], "transition_levels": [{"charges": "+1/-1", "above_valence_band_eV": 0.85, "below_conduction_band_eV": 1.18}]}, "structure": {"cell": {"a": 3.972, "c": 11.271}, "sites": [["Cu", "1a", 0, 0, 0], ["Al", "1d", 0, 0, 0.5], ["Al", "2f", 0.5, 0.5, 0.2469], ["As", "2g", 0, 0.5, 0.3728], ["Se", "2g", 0, 0.5, 0.8779]], "relaxed_in": "r²SCAN", "starting_structure": "a calculated one, made by putting other elements into a structure from the Materials Project or the Crystallography Open Database and relaxing it with the learned potential PET-OMat"}, "ground_state": {"method": "r²SCAN", "program": "our DFT code", "energy_above_hull_meV_per_atom": 10, "magnetic_order": "none"}, "notes_on_the_results": {"notes": ["VASP then ran HSE06 on two of the defect's structures and on the perfect cell, with the atoms held. Those are the states that were stable in r²SCAN or might become so, and the hybrid hasn't tested any other charge. The valence-band top is the perfect cell's highest level, moved by r²SCAN's step from its k-point to the true top, and the gap of 2.0 eV is HSE06's by our DFT code.", "As the Fermi level rises through the gap, the defect's charge goes from +1 to −1. (+1/−1) lies 0.85 eV above the valence-band top and 1.18 eV below the conduction-band bottom. It takes more than one electron at once (negative U), and there the charge 0 lies 0.71 eV higher by a hydrogen-like estimate.", "Counting from the valence-band top, the study from r²SCAN's energies, in the same gap, has (+1/−1) at 0.87 eV.", "At a charge of +1, it has 1 Se at 1.56 Å and 1 Cu at 1.76 Å. At a charge of −1, it has 2 Al at 1.91 Å."]}, "run_times": {"this_property": ["Our DFT code, r²SCAN single point (8 atoms, 50 k-points): 8 s on 4 vCPUs (AMD EPYC).", "Our DFT code, HSE06 single point with band energies (8 atoms, 147 k-points, bands at 3 k-points): 88 s on 16 vCPUs (AMD EPYC).", "Our DFT code, r²SCAN single point with band energies (8 atoms, 150 k-points, bands at 4 k-points): 13 s on 4 vCPUs (AMD EPYC).", "Our DFT code, r²SCAN DFPT Γ-point phonons, permittivity and Born charges with their ground state (8 atoms, 128 k-points, further k-points of its own for the field's response): 41 s on 16 vCPUs (AMD EPYC).", "pydefect, finite-size charge corrections, 14 runs: 2 to 3 s each on 4 vCPUs (AMD EPYC), summing to 31 s.", "Its runs, timed or not, include those on the perfect crystal, and the semilocal search for the defect's structures."]}}